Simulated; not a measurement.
{"formula": "VMn2Ir", "space_group": "Fm-3m", "property": "orbital make-up of the electronic states", "method": {"name": "r²SCAN, with Löwdin's projections of the states", "program": "our DFT code", "known_error": "In our tests on 61 crystals, our DFT code and VASP agreed within 0.05 eV on a centre and 1 point on a share nine times in ten, but another choice of orbitals often changes a share by 10 to 60% of itself, and typically moves a centre by 0.1 eV, or by 0.3 for an early metal's d and 0.7 for a metal's p."}, "notes": ["Our DFT code projects the states on free atoms' orbitals, made orthogonal by Löwdin's method, and our own script averages over energy, so counts and shares are approximate.", "A shell's centre is the mean energy of the middle 80% of its filled states, over all its element's atoms, and its marks are the means around their 10% and 90% points. Its count includes its share of the bonds, so a formally empty shell has one too.", "Energies are from the Fermi level, and states are counted down to −12 eV, or −17 for V 3d. A shell may have gaps between its marks, so its centre is a mean and needn't be a level. Weight in a distant band can pull a mark far out, and the centre too.", "Densities of states are of both spins, and are converged to about 5%, except beside narrow peaks and in dips. Those at the Fermi level are averaged over about 0.1 eV, so beside a steep edge they take in its tail.", "The rest of the states lies in shells that aren't named, such as most elements' outer s, or in no orbital, as between the atoms. Most metals' empty p shells aren't projected on, so their neighbours' counts and shares take in part of that weight.", "These states are calculated without spin–orbit coupling, which would split Ir 5d.", "The remaining notes are on the crystal's structure and ground state.", "r²SCAN can give a metal moments that are too large, or that the real one lacks, and can choose the wrong order.", "r²SCAN's large moments on Mn made several metals' volumes over 5% too large in our tests."], "values": {"filled_shells": {"V 3d": {"electrons_per_atom": 3.9, "centre_eV": -1.53, "lower_mark_eV": -4.0, "upper_mark_eV": -0.5}, "Mn 3d": {"electrons_per_atom": 5.7, "centre_eV": -2.31, "lower_mark_eV": -4.3, "upper_mark_eV": -0.6}, "Ir 5d": {"electrons_per_atom": 8.1, "centre_eV": -2.91, "lower_mark_eV": -4.5, "upper_mark_eV": -0.6}}, "states_at_the_fermi_level_per_eV_per_atom": 0.52, "mean_states_per_eV_per_atom_in_ranges_from_the_fermi_level": {"−1.5 to 0 eV": 1.49, "−0.3 to 0 eV": 0.64, "0 to 0.3 eV": 0.38, "0 to 1.5 eV": 0.32}, "shares_at_the_fermi_level_percent": {"Mn 3d": 33, "Ir 5d": 25, "V 3d": 17, "the rest": 25}, "states_at_the_fermi_level_per_eV_per_atom_of_its_element": {"V 3d": 0.36, "Mn 3d": 0.34, "Ir 5d": 0.51}}, "structure": {"cell": {"a": 6.038}, "sites": [["V", "4a", 0, 0, 0], ["Mn", "8c", 0.25, 0.25, 0.25], ["Ir", "4b", 0.5, 0.5, 0.5]], "relaxed_in": "r²SCAN", "starting_structure": "a calculated one from the Alexandria database"}, "ground_state": {"method": "r²SCAN", "program": "our DFT code", "energy_above_hull_meV_per_atom": 0, "magnetic_order": "ferrimagnetic"}, "notes_on_the_results": {"notes": ["Within 1.5 eV of the Fermi level the density of states, per eV and atom and averaged over about 0.1 eV, is highest (2.51) at −0.90 eV. It stays above half of that from −1.23 to −0.33 eV. Within 1.5 eV of the Fermi level it is lowest (0.16) at +0.60 eV."]}, "run_times": {"this_property": ["Our DFT code, r²SCAN single point with density of states (4 atoms, 10×10×10 k-mesh, 19×19×19 k-mesh for the density of states, spin-polarised): 44 s on 4 vCPUs (Intel Xeon)."]}}